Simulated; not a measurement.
{"formula": "Y2Ni3", "space_group": "Cmce", "property": "relaxed structure and formation energy", "method": {"name": "r²SCAN", "program": "dft", "known_error": "On alloys and other crystals with few anions or none in our tests, it missed measured formation enthalpies by 0.05 eV per atom and volumes by 1.5% on average. Its competing phases and elements may have used any of our builds. Put on one zero, their energies agreed within 0.13 meV per atom in nine of ten, but about one magnetic run in fifty ended in another state."}, "notes": ["A learned potential took the relaxation's first steps, and DFT finished it. No distortion of lower symmetry was looked for, except any that an order of spins or orbitals brings, so the crystal may be unstable against one.", "The hull is built from a list of measured and predicted phases of these elements, in the same method. Most of those were relaxed by a learned potential and then loosely by DFT, which in a few left the potential's cell as it was.", "In our tests the cohesive energies of 22 transition metals missed by 0.4 eV per atom on average, and a compound carries its elements' errors in proportion.", "The states at the Fermi level are averaged over about 0.1 eV.", "A label such as Ni1 counts that element's sites, in the structure's order.", "The formation energy is relative to hcp Y (ferromagnetic in r²SCAN, unlike the real metal; the moments lower that metal by about 40 meV per Y atom) and ferromagnetic fcc Ni.", "Our list of phases has no other structure of this formula, so none was compared."], "values": {"formation_energy_eV_per_atom": -0.359, "energy_above_hull_meV_per_atom": 13, "cohesive_energy_eV_per_atom": 4.8, "band_gap_eV": 0.0, "states_at_fermi_level_per_eV_per_atom": 0.64, "unenhanced_sommerfeld_coefficient_mJ_per_K2_per_mol_of_atoms": 1.51, "density_g_per_cm3": 6.79, "volume_Å3_per_atom": 17.3, "magnetic_order": "none", "dimensions_of_bonding": 3, "is_polar": false, "nearest_neighbours_Å": {"Ni–Ni": 2.42, "Y–Ni": 2.82}, "neighbours": {"Y": "10 Ni at 2.82 to 3.36 Å and 5 Y (1 at 3.24, 2 at 3.36 and 2 at 3.43 Å)", "Ni1": "4 Ni at 2.42 Å and 8 Y (4 at 3.02, 2 at 3.16 and 2 at 3.36 Å) [icosahedron]", "Ni2": "4 Ni (2 at 2.42 and 2 at 2.55 Å) and 6 Y (2 at 2.82, 2 at 2.86 and 2 at 2.96 Å)"}, "lowest_mixture_of_other_formulas": [{"formula": "Y15Ni32", "space_group": "F-43m", "share_of_atoms": 0.553, "formation_energy_eV_per_atom": -0.371, "structure_is_from": "the Materials Project"}, {"formula": "YNi", "space_group": "Pnma", "share_of_atoms": 0.447, "formation_energy_eV_per_atom": -0.374, "structure_is_from": "the Materials Project"}], "energy_above_that_mixture_meV_per_atom": 13}, "structure": {"cell": {"a": 5.092, "b": 9.053, "c": 7.507}, "sites": [["Y", "8f", 0, 0.1598, 0.4032], ["Ni", "4a", 0, 0, 0], ["Ni", "8e", 0.25, 0.4074, 0.25]], "relaxed_in": "r²SCAN", "before_relaxation": {"source": "a calculated one, made by putting other elements into a structure from the Materials Project or the Crystallography Open Database and relaxing it with the learned potential PET-OMat", "space_group": "Cmce", "cell": {"a": 5.107, "b": 9.203, "c": 7.453}, "sites": [["Y", "8f", 0, 0.1578, 0.4021], ["Ni", "4a", 0, 0, 0], ["Ni", "8e", 0.25, 0.4041, 0.25]]}}, "notes_on_the_results": {"notes": ["The relaxed crystal is itself among the listed phases, one built by analogy with a form of La₂Ni₃.", "No lower state came from starting with parallel or opposed spins."]}, "run_times": {"relaxation_and_ground_state": ["r²SCAN single point, 6 runs (10 atoms): from 10 s (192 k-points, light settings) to 21 s (600 k-points) on 4 vCPUs (AMD EPYC), summing to 1.7 min.", "r²SCAN single point, 5 runs (spin-polarised, light settings): from 10 s (10 atoms, 192 k-points) to 34 s (20 atoms, 96 k-points) on 16 vCPUs (AMD EPYC), summing to 1.8 min.", "r²SCAN relaxation (10 atoms, 240 k-points, 5 steps): 9 s on 16 vCPUs (AMD EPYC).", "r²SCAN single point with band energies (10 atoms, 320 k-points, bands at 233 k-points): 13 s on 16 vCPUs (AMD EPYC).", "Together these used 41 vCPU-minutes."]}}